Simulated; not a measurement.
{"formula": "Ge4As2Te7", "space_group": "R-3m", "property": "vacancy", "of": {"defect": "Ge vacancy", "charge": 0}, "method": {"name": "r²SCAN+rVV10 supercell, relaxed in a fixed cell", "program": "dft", "known_error": "In 25 pure metals the vacancy's energy was 0.3 eV from the measured one on average and up to 1.1 eV off, and five vacancies other than O's in compounds with a gap were 0.2 to 1.1 eV too low; no alloy or metallic compound was checked, and of magnetic compounds only two oxides, whose O vacancies were 0.3 and 0.9 eV too high."}, "notes": ["Only the neutral defect was calculated, though in a crystal with a gap a charged one may cost less.", "An element's sites are numbered in the order in which the structure lists them.", "The values leave out spin–orbit coupling.", "The remaining notes are on the crystal's structure and ground state.", "With spin–orbit coupling a gap in r²SCAN+rVV10 is usually too narrow, so it needn't be nearer the real one than the gap without."], "caution": "The crystal's structure or ground state is in some doubt; see the notes after the results.", "structure": {"cell": {"a": 4.141, "c": 71.052}, "sites": [["Ge", "6c", 0, 0, 0.0737], ["Ge", "6c", 0, 0, 0.3088], ["As", "6c", 0, 0, 0.4569], ["Te", "3a", 0, 0, 0], ["Te", "6c", 0, 0, 0.145], ["Te", "6c", 0, 0, 0.2358], ["Te", "6c", 0, 0, 0.3822]], "relaxed_in": "r²SCAN+rVV10", "starting_structure": "a calculated one from the Materials Project"}, "values": {"formation_energy_with_its_atom_put_in_its_element_eV": null, "element_as": null, "change_of_net_moment_muB": null}, "ground_state": {"method": "r²SCAN+rVV10", "program": "dft", "energy_above_hull_meV_per_atom": 38, "magnetic_order": "none"}, "notes_on_the_results": {"notes": ["Its energy isn't settled. The crystal itself has a lower form, into which the defect lets it relax. With the atom put back, the supercell of 91 atoms relaxes to 7 meV per atom under the crystal, or 0.59 eV in all. There As has moved furthest, by 0.26 Å, and to within 0.1 Å the space group is Cm. The electrons or holes that it frees crowd the bands of so small a supercell, which can make its energy far too high. In a supercell of 91 atoms that repeats every 11.0 Å, the calculation gave −0.41 eV for the vacancy on Ge1, against Ge (space group Fd-3m). That is after 0.54 eV was taken off, by an estimate, for electrons or holes that crowd the bands. The vacancy is set against the supercell relaxed without it, which lies 0.59 eV under the undistorted crystal. A lone vacancy's energy in this crystal may be very different, so nothing here counts as a value. A learned potential (PET-OMat) gave DFT its first guess. Ten further starting structures for DFT had a new bond or two between the vacancy's anions. Those gave no clearly lower form.", "The remaining notes are on the crystal's structure and ground state.", "In r²SCAN+rVV10, a gap as narrow as this crystal's is often half the real one, or less."]}, "run_times": {"this_property": ["The learned potential PET-OMat, relaxations of a supercell with a vacancy (90 atoms, 2 defect positions): 55 s on 16 vCPUs (AMD EPYC).", "r²SCAN+rVV10 relaxation in a fixed cell, 14 runs (9 k-points): from 3.9 min (91 atoms, 7 steps) to 8.6 min (90 atoms, 13 steps) on 16 vCPUs (AMD EPYC), summing to 89 min.", "r²SCAN+rVV10 single point, 36 runs: from 15 s (13 atoms, 63 k-points) to 4.9 min (90 atoms, 9 k-points, spin-polarised) on 16 vCPUs (AMD EPYC), summing to 2.1 h.", "Together these used 57 vCPU-hours.", "Its runs, timed or not, include those on the perfect crystal, but not any shared ones behind its element's energy."]}}